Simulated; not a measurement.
{"formula": "Ag5(BF4)F4", "space_group": "I-4", "property": "relaxed structure and formation energy", "method": {"name": "r²SCAN", "program": "dft", "known_error": "On oxides and halides in our tests, it missed measured formation enthalpies by 0.07 eV per atom and volumes by 1% on average. Its competing phases and elements may have used any of our builds. Put on one zero, their energies agreed within 0.13 meV per atom in nine of ten, but about one magnetic run in fifty ended in another state."}, "notes": ["A learned potential took the relaxation's first steps, and DFT finished it. No distortion of lower symmetry was looked for, except any that an order of spins or orbitals brings, so the crystal may be unstable against one.", "The hull is built from a list of measured and predicted phases of these elements, in the same method. Most of those were relaxed by a learned potential and then loosely by DFT, which in a few left the potential's cell as it was.", "In our tests the cohesive energies of 22 transition metals missed by 0.4 eV per atom on average, and a compound carries its elements' errors in proportion.", "A label such as Ag1 counts that element's sites, in the structure's order.", "The formation energy is relative to fcc Ag, α-rhombohedral B and F₂ molecules.", "Our list of phases has no other structure of this formula, so none was compared.", "r²SCAN puts Cu's and Ag's filled d levels too high, so such a compound's gap is typically 1 to 2 eV too narrow, and can close."], "caution": "Some of these results are doubtful; see the notes after them.", "structure": {"cell": {"a": 6.913, "c": 8.587}, "sites": [["Ag", "2a", 0, 0, 0], ["Ag", "8g", 0.1287, 0.2877, 0.608], ["B", "2c", 0, 0.5, 0.25], ["F", "8g", 0.0031, 0.6673, 0.3414], ["F", "8g", 0.1268, 0.2832, 0.8854]], "relaxed_in": "r²SCAN", "before_relaxation": {"source": "a calculated one from the Alexandria database", "space_group": "I-4", "cell": {"a": 7.161, "c": 8.679}, "sites": [["Ag", "2a", 0, 0, 0], ["Ag", "8g", 0.1321, 0.2958, 0.6091], ["B", "2c", 0, 0.5, 0.25], ["F", "8g", 0.0059, 0.6632, 0.3421], ["F", "8g", 0.1255, 0.2766, 0.8839]]}}, "values": {"formation_energy_eV_per_atom": -1.654, "energy_above_hull_meV_per_atom": 88, "cohesive_energy_eV_per_atom": 3.62, "band_gap_eV": 1.11, "gap_is_direct": false, "least_direct_gap_eV": 1.19, "density_g_per_cm3": 5.68, "volume_Å3_per_atom": 14.65, "magnetic_order": "none", "dimensions_of_bonding": 3, "is_polar": false, "nearest_neighbours_Å": {"B–F": 1.4, "Ag–F": 2.36}, "neighbours": {"Ag1": "4 F at 2.36 Å and 4 Ag at 3.10 Å", "Ag2": "6 F at 2.38 to 2.60 Å and 1 Ag at 3.10 Å", "B": "4 F at 1.40 Å", "F1": "1 B at 1.40 Å and 2 Ag at 2.46 and 2.48 Å", "F2": "5 Ag at 2.36 to 2.60 Å"}, "lowest_mixture_of_other_formulas": [{"formula": "AgF", "space_group": "P6_3/mmc", "share_of_atoms": 0.571, "formation_energy_eV_per_atom": -1.159, "structure_is_from": "our own calculations"}, {"formula": "AgBF4", "space_group": "Pnma", "share_of_atoms": 0.429, "formation_energy_eV_per_atom": -2.519, "structure_is_from": "the Materials Project"}], "energy_above_that_mixture_meV_per_atom": 88}, "notes_on_the_results": {"notes": ["In a separate calculation of its elastic constants at 0 K, a strain lowered the structure's energy, so it came out mechanically unstable. These values are for it undistorted.", "Through its 4 F, Ag1 shares edges with 4 Ag, and corners with 8 Ag (Ag–F–Ag 115 to 152°). Through its 6 F, Ag2 shares edges with 6 Ag, and corners with 6 Ag (Ag–F–Ag 115 to 152°) and 2 B. Through its 4 F, B shares corners with 8 Ag.", "The AgF in the mixture lies 20 meV per atom below a measured form, which is in space group Fm-3m (COD 9008598).", "No lower state came from starting with parallel or opposed spins.", "The band gap is indirect, from the zone-boundary point k = (0.5, 0.5, 0) to Γ. The least direct gap lies at Γ. Here k is in the reciprocal axes of the conventional cell."]}, "run_times": {"relaxation_and_ground_state": ["The learned potential PET-MAD, first guess at the structure, which DFT may not use (14 atoms): 11 s on 4 vCPUs (Intel Xeon).", "r²SCAN single point, 5 runs (14 atoms): from 7 s (3×3×3 k-mesh, light settings) to 19 s (192 k-points) on 4 vCPUs (AMD EPYC), summing to 72 s.", "r²SCAN relaxation (14 atoms, 4×4×4 k-mesh, 8 steps): 23 s on 4 vCPUs (AMD EPYC).", "r²SCAN single point with band energies, 2 runs (14 atoms, 4×4×4 k-mesh): 13 s (bands at 8 k-points) and 22 s (bands at 54 k-points) on 4 vCPUs (AMD EPYC).", "Together these used 9.4 vCPU-minutes."]}}